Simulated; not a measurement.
{"formula": "TlV5S8", "space_group": "Cm", "property": "a calculation that gave no result", "of": {"calculation": "a search for hops corrected by DFT", "settings": {"ion": "Tl", "by": "vacancy", "directions": 1}}, "method": {"name": "a search for hops corrected by DFT, for the crystal as relaxed in r²SCAN", "program": "UPET 0.3.1, and the DFT code"}, "notes": ["The remaining notes are on the crystal's structure and ground state.", "r²SCAN can choose the wrong magnetic order, or give one to a crystal that really has none."], "caution": "The crystal's structure or ground state is in some doubt; see the notes after the results.", "structure": {"cell": {"a": 17.69, "b": 3.495, "c": 8.598, "beta": 105.21}, "sites": [["Tl", "2a", 0, 0, 0], ["V", "2a", 0.1534, 0, 0.4715], ["V", "2a", 0.2067, 0, 0.8414], ["V", "2a", 0.4902, 0, 0.4981], ["V", "2a", 0.7841, 0, 0.1401], ["V", "2a", 0.8462, 0, 0.5097], ["S", "2a", 0.0718, 0, 0.6522], ["S", "2a", 0.2594, 0, 0.3322], ["S", "2a", 0.3327, 0, 0.0032], ["S", "2a", 0.4116, 0, 0.6785], ["S", "2a", 0.5799, 0, 0.3169], ["S", "2a", 0.6586, 0, 0.9797], ["S", "2a", 0.7372, 0, 0.6525], ["S", "2a", 0.9214, 0, 0.3272]], "relaxed_in": "r²SCAN", "starting_structure": "a measured one from the Crystallography Open Database"}, "ground_state": {"method": "r²SCAN", "program": "dft", "energy_above_hull_meV_per_atom": 0, "magnetic_order": "ferrimagnetic"}, "notes_on_the_results": {"notes": ["No barrier is given for Tl by vacancies, since DFT didn't settle the vacancy in 10 steps from the learned potential's structure. The search ran in the learned potential PET-OMat, in a supercell of 56 atoms that repeats every 10.3 Å, with the crystal's lattice held. The vacancy is made by removing Tl⁺, against a uniform background charge. The crystal's gap is too narrow to tell whether the vacancy keeps that charge, or passes some of it to the bands. In PET-OMat the perfect supercell is slightly unstable: relaxed from small random shifts, its atoms end up to 0.23 Å from their sites, and its energy falls by 3.3 meV per atom, or 0.18 eV in all. The hops are those of the distorted supercell, with one of each kind standing for the rest. Energies are counted from the vacancy's lowest form, and the potential's values, with the same correction for the cell's size, are in brackets. Those values and all of the potential's other figures below come from structures that the potential relaxed and DFT didn't. The hop calculated in r²SCAN is one of 3.49 Å along b, with its saddle at 0.18 eV (0.27). DFT's steps broke off before they had settled the lowest vacancy and the saddle at 0.18 eV, so each of those energies is only the last step's, and is no result. The potential's own energies, on structures that it relaxed and DFT didn't, give 0.27 eV. Taken as they stand, DFT's give a path along b at 0.18 eV, which includes −0.04 eV for the cell's size, from structures that the potential relaxed and DFT didn't. That figure comes from a run that broke down, so it is no result. In the supercell the potential has 0.31 eV for the saddle that limits its own easiest path, and on the same structures, with no atom moved, a second potential, MACE-MPA-0, has 0.23 eV.", "The remaining notes are on the crystal's structure and ground state.", "Its volume ends 8% larger than in the measured structure from which it began, which is beyond the usual error.", "The crystal's relaxation began in space group C2 with 14 atoms in the primitive cell, and didn't keep that symmetry.", "Calculated moments can open a gap as narrow as this crystal's in one that is really a metal, as r²SCAN's do in TaSe₂, though a real gap may also be wider."]}, "run_times": {"this_calculation": ["The learned potential PET-OMat, relaxations and nudged elastic bands for a vacancy's hops, then single points of the smaller cell in MACE-MPA-0 (55 atoms, at least 1 path, minima and saddles relaxed again with 279 atoms): 98 s on 16 vCPUs (AMD EPYC).", "The learned potential PET-OMat, finite-difference Hessian to precondition DFT's steps, 2 runs (55 atoms): 25 to 27 s each on 4 vCPUs (Intel Xeon).", "r²SCAN single point, 22 runs (55 atoms, 8 k-points, spin-polarised, charged cell): 31 to 87 s each on 16 vCPUs, summing to 18 min.", "Together these used 5.2 vCPU-hours."]}}